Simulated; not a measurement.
{"formula": "C15H16O2S2", "space_group": "P-1", "property": "orbital make-up of the electronic states", "method": {"name": "r²SCAN+rVV10, with Löwdin's projections of the states", "program": "our DFT code", "known_error": "In our tests on 61 crystals, our DFT code and VASP agreed within 0.05 eV on a centre and 1 point on a share nine times in ten, but another choice of orbitals often changes a share by 10 to 60% of itself, and typically moves a centre by 0.1 eV, or by 0.3 for an early metal's d and 0.7 for a metal's p."}, "notes": ["Our DFT code projects the states on free atoms' orbitals, made orthogonal by Löwdin's method, and our own script averages over energy, so counts and shares are approximate.", "A shell's centre is the mean energy of the middle 80% of its filled states, over all its element's atoms, and its marks are the means around their 10% and 90% points. Its count includes its share of the bonds, so a formally empty shell has one too.", "Energies are from the valence-band top, and states are counted down to −12 eV. A shell may have gaps between its marks, so its centre is a mean and needn't be a level. Weight in a distant band can pull a mark far out, and the centre too.", "The shares of the highest filled and the lowest empty state are means over any states that are degenerate with them. Those within 0.3 eV can differ, since a flatter band nearby can outweigh that state.", "The rest of the states lies in shells that aren't named, such as most elements' outer s, or in no orbital, as between the atoms.", "The remaining notes are on the crystal's structure and ground state.", "In a crystal of molecules, the gap in r²SCAN+rVV10 was typically 35 to 45% narrower than by G₀W₀ in our tests."], "caution": "Some of these results are doubtful; see the notes after them.", "structure": {"cell": {"a": 7.431, "b": 9.65, "c": 10.456, "alpha": 72.91, "beta": 70.11, "gamma": 74.57}, "sites": [["C", "2i", -0.012, 0.326, 0.0911], ["C", "2i", 0.247, 0.0804, 0.4115], ["C", "2i", 0.2438, 0.3979, 0.4702], ["C", "2i", 0.2455, 0.4893, 0.5474], ["C", "2i", 0.2418, 0.649, 0.5162], ["C", "2i", 0.249, 0.2505, 0.5595], ["C", "2i", 0.2521, 0.1093, 0.5434], ["C", "2i", 0.2528, 0.1272, 0.9466], ["C", "2i", 0.2526, 0.2688, 0.687], ["C", "2i", 0.2542, 0.8848, 0.1399], ["C", "2i", 0.2554, 0.153, 0.8031], ["C", "2i", 0.2589, -0.0089, 0.6575], ["C", "2i", 0.2577, 0.9791, 1.0003], ["C", "2i", 0.2597, 0.0157, 0.7815], ["C", "2i", 0.4851, 0.409, 0.2037], ["H", "2i", 0.0319, 0.585, 0.8581], ["H", "2i", 0.0701, 0.6317, 0.9986], ["H", "2i", 0.0866, 0.761, 0.8357], ["H", "2i", 0.0971, 0.0932, 0.4091], ["H", "2i", 0.1221, 0.8369, 0.1863], ["H", "2i", 0.1158, 0.7008, 0.5889], ["H", "2i", 0.2317, 0.6981, 0.4103], ["H", "2i", 0.2654, 0.881, 0.6477], ["H", "2i", 0.259, 0.9505, 0.2069], ["H", "2i", 0.3189, 0.9672, 0.4047], ["H", "2i", 0.3171, 0.1546, 0.3178], ["H", "2i", 0.3781, 0.7929, 0.1348], ["H", "2i", 0.3735, 0.6705, 0.5258], ["H", "2i", 0.427, 0.521, 0.7893], ["H", "2i", 0.4907, 0.423, 0.0953], ["H", "2i", 0.4611, 0.7069, 0.7567], ["O", "2i", 0.2511, 0.4126, 0.6798], ["O", "2i", 0.263, 0.9099, 0.9016], ["S", "2i", 0.2314, 0.4593, 0.2978], ["S", "2i", 0.2474, 0.2552, 0.037]], "relaxed_in": "r²SCAN+rVV10", "starting_structure": "a measured one from the Crystallography Open Database"}, "values": {"filled_shells": {"C 2p": {"electrons_per_atom": 2.8, "centre_eV": -5.32, "lower_mark_eV": -9.2, "upper_mark_eV": -1.5}, "H 1s": {"electrons_per_atom": 0.7, "centre_eV": -5.59, "lower_mark_eV": -9.7, "upper_mark_eV": -3.3}, "O 2p": {"electrons_per_atom": 4.2, "centre_eV": -6.03, "lower_mark_eV": -10.3, "upper_mark_eV": -2.8}, "S 3p": {"electrons_per_atom": 4.0, "centre_eV": -2.62, "lower_mark_eV": -6.5, "upper_mark_eV": -0.4}}, "shares_within_0.3_eV_of_the_valence_band_top_percent": {"C 2p": 78, "S 3p": 10, "H 1s": 6, "O 2p": 5, "the rest": 2}, "shares_within_0.3_eV_of_the_conduction_band_bottom_percent": {"C 2p": 78, "H 1s": 8, "O 2p": 5, "S 3p": 2, "the rest": 7}, "shares_of_the_highest_filled_state_percent": {"C 2p": 82, "O 2p": 6, "H 1s": 5, "S 3p": 5, "the rest": 1}, "shares_of_the_lowest_empty_state_percent": {"C 2p": 78, "H 1s": 9, "O 2p": 7, "S 3p": 1, "the rest": 6}}, "ground_state": {"method": "r²SCAN+rVV10", "program": "our DFT code", "energy_above_hull_meV_per_atom": 165, "magnetic_order": "none"}, "notes_on_the_results": {"notes": ["What a shell has below the lowest energy that is counted, as in the 2s bands of N, O and F, is left out, so its count can be short. That limit may run through a band here, so the marks and centres of O 2p may depend on it.", "The remaining notes are on the crystal's structure and ground state.", "Its volume ends 9% smaller than in the measured structure from which it began. The calculation leaves out thermal and zero-point expansion."]}, "run_times": {"this_property": ["Our DFT code, r²SCAN+rVV10 single point with density of states (70 atoms, 36 k-points, 288-point k-mesh for the density of states): 3.4 min on 16 vCPUs (Intel Xeon)."]}}